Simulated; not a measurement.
{"formula": "K3Sr2USe6", "space_group": "C2/m", "property": "Bader charges", "method": {"name": "r²SCAN+rVV10, with Bader's analysis of the density", "program": "our DFT code", "known_error": "In our tests on over 100 crystals, our DFT code's and VASP's mean charges of an element differed by 0.01 e in the median, and by about 0.3 e at most, in perchlorates, where our DFT code's match a calculation with all the electrons."}, "notes": ["A Bader charge is not an oxidation state: in a salt it's usually smaller, and in an alloy it also counts how the atoms share the space.", "Our own script averages the atoms' charges, and gives any maximum of the density on a bond between two like atoms of a non-metal or metalloid to those atoms.", "The values leave out spin–orbit coupling.", "The remaining notes are on the crystal's structure and ground state.", "A partly filled 5f shell has several states in r²SCAN, and a calculation can end in one that is up to 0.1 eV per atom above the lowest, with another gap and another ranking of the magnetic orders.", "The ground state's moments on uranium are the spins alone, without the orbital moments that spin–orbit coupling brings. The real moments on uranium, and their order, may be quite different, or they may vanish.", "r²SCAN puts the filled 5f levels of uranium too high and the empty ones too low, so the real gap may be much wider than r²SCAN's.", "With spin–orbit coupling a gap in r²SCAN+rVV10 is usually too narrow, so it needn't be nearer the real one than the gap without.", "r²SCAN+rVV10 can choose the wrong magnetic order, or give one to a crystal that really has none."], "caution": "The crystal's structure or ground state is in some doubt; see the notes after the results.", "values": {"mean_charges_e": {"K": 0.8, "Sr": 1.5, "U": 2.05, "Se": -1.24}, "mean_basin_volumes_Å3": {"K": 22.0, "Sr": 19.5, "U": 19.9, "Se": 41.2}}, "structure": {"cell": {"a": 7.57, "b": 13.094, "c": 7.92, "beta": 108.69}, "sites": [["K", "2a", 0, 0, 0], ["K", "4g", 0, 0.327, 0], ["Sr", "4h", 0, 0.1661, 0.5], ["U", "2d", 0, 0.5, 0.5], ["Se", "4i", 0.2708, 0, 0.713], ["Se", "8j", 0.2223, 0.3486, 0.7127]], "relaxed_in": "r²SCAN+rVV10", "starting_structure": "a calculated one from the Alexandria database"}, "ground_state": {"method": "r²SCAN+rVV10", "program": "our DFT code", "energy_above_hull_meV_per_atom": 0, "magnetic_order": "antiferromagnetic"}, "notes_on_the_results": {"notes": ["The remaining notes are on the crystal's structure and ground state.", "The spins lie 7.6 Å or more apart and hardly couple, so they would be paramagnetic at all but the lowest temperatures.", "The ground state's band edges weren't searched for again with spin–orbit coupling, so its gap with that may be too wide."]}, "run_times": {"this_property": ["Our DFT code, r²SCAN+rVV10 single point with Bader charges (24 atoms, 64 k-points, spin-polarised): 92 s on 16 vCPUs (AMD EPYC)."]}}